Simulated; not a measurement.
{"formula": "CaLaAgFeO6", "space_group": "P1", "property": "band gap and magnetic moments under pressure", "method": {"name": "r²SCAN+U (U = 2.5 eV on Fe), from cells of slightly less and more volume with the shape and atoms relaxed, at 0 K", "program": "dft", "known_error": "In our tests of r²SCAN on nine mostly stiff crystals without moments, the gap's dE/d ln V was on average 1.0 eV from the measured one and its dE/dP 7 meV per GPa, though a soft crystal's error per GPa can be many times that, and those tests say nothing of a magnet's slopes."}, "notes": ["The remaining notes are on the crystal's structure and ground state.", "In our tests on oxides, the gap in r²SCAN with a U missed measured ones by 0.5 eV on average, and was about as often too wide as too narrow.", "r²SCAN+U can choose the wrong magnetic order, or give one to a crystal that really has none."], "values": {"gap_slope_with_pressure_meV_per_GPa": -38.8, "gap_slope_with_log_volume_eV": 4.48, "least_direct_gap_slope_with_log_volume_eV": 4.4, "log_moment_slope_with_log_volume": 0.04, "hydrostatic_bulk_modulus_GPa": 115}, "structure": {"cell": {"a": 5.62, "b": 5.849, "c": 7.617, "alpha": 89.38, "beta": 89.75, "gamma": 84.58}, "sites": [["Ag", "1a", 0, 0, 0], ["Ag", "1a", 0.4977, 0.4968, 0.4977], ["Ca", "1a", -0.0001, 0.4351, 0.7455], ["Ca", "1a", 0.4824, 0.0615, 0.2452], ["La", "1a", 0.5152, 0.9401, 0.7489], ["La", "1a", 0.9996, 0.5528, 0.2451], ["Fe", "1a", 0.0013, 0.9976, 0.4976], ["Fe", "1a", 0.4992, 0.4911, 0.995], ["O", "1a", 0.0936, 0.0411, 0.7457], ["O", "1a", 0.159, 0.2483, 0.4442], ["O", "1a", 0.2375, 0.3345, 0.0345], ["O", "1a", 0.3096, 0.8008, 0.0491], ["O", "1a", 0.3129, 0.8077, 0.4487], ["O", "1a", 0.3936, 0.5335, 0.75], ["O", "1a", 0.5916, 0.4549, 0.2437], ["O", "1a", 0.6844, 0.1873, 0.9564], ["O", "1a", 0.6967, 0.1942, 0.5465], ["O", "1a", 0.762, 0.6459, 0.9516], ["O", "1a", 0.8534, 0.739, 0.5515], ["O", "1a", 0.8944, 0.9585, 0.2517]], "relaxed_in": "r²SCAN+U (U = 2.5 eV on Fe)", "starting_structure": "a calculated one from the Alexandria database"}, "ground_state": {"method": "r²SCAN+U", "program": "dft", "energy_above_hull_meV_per_atom": 77, "band_gap_eV": 0.36, "magnetic_order": "antiferromagnetic"}, "notes_on_the_results": {"notes": ["With 1% less and more volume (steps of 0.01 in ln V), and the shape and atoms relaxed, in the same magnetic order, the pressure changes by +1.21 and −1.10 GPa, which is a bulk modulus of 115 GPa. Each 1% of volume changes a by 0.39%, b by 0.50% and c by 0.17%, and the angles too.", "The r²SCAN+U gap changes by −48 meV when squeezed and by +42 meV when stretched, so dE/d ln V is 4.48 eV and dE/dP is −38.8 meV per GPa.", "The least direct gap changes by −47 meV when squeezed and by +41 meV when stretched, so its dE/d ln V is 4.40 eV and its dE/dP is −38.1 meV per GPa.", "The integral of the spin density's size, which is 0.43 μB per atom, changes by −0.04% when squeezed and by +0.04% when stretched, so d ln m/d ln V is 0.04."]}, "run_times": {"this_property": ["r²SCAN+U relaxation in a fixed cell, 11 runs (40 atoms, 84 k-points, spin-polarised): from 3.0 min (2 steps) to 7.0 min (6 steps) on 16 vCPUs (AMD EPYC), summing to 62 min.", "r²SCAN+U single point with band energies, 3 runs (40 atoms, 84 k-points, bands at 84 k-points, spin-polarised): 2.6 to 4.1 min each on 16 vCPUs (AMD EPYC), summing to 10 min.", "Together these used 19 vCPU-hours."]}}